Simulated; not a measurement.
{"formula": "Ta2Sb2S7", "space_group": "Imm2", "property": "point defect", "of": {"defect": "Se on S's site", "site": ["S", "4d", 0, 0.3072, 0.1767]}, "method": {"name": "HSE06 supercell at one k-point, with the atoms held where r²SCAN+rVV10 left them after a search in PBEsol, and corrected for its size", "program": "VASP 6.6.1, with our DFT code for the band gap and the permittivities, and pydefect 0.10.1 for the correction"}, "notes": ["Charges from +2 to −2 were calculated, in a supercell of 55 atoms whose images lie 12.2 Å apart. There, at one mean-value k-point, away from Γ, VASP relaxed 17 defect structures with PBEsol, and then, with r²SCAN+rVV10, the best at each charge that the defect held. A relaxation stops, often at its first step in the second functional, once it is predicted to gain under 4 meV more in the first or 8 meV in the second, and that gain is counted. One that runs out of steps may have up to 50 meV left. The size correction (after Kumagai and Oba) uses a static permittivity of 10 to 81 by axis. Of three sites it is on the one that is lowest at a charge of 0, by 0.12 and 0.24 eV in PBEsol. Its other charges were started only there, and on another site its levels may differ. Of the four sites that S has, only three were calculated.", "An electron that might trap itself beside it wasn't sought. Only the nearest neighbours are listed, so longer bonds may be left out."], "caution": "Some of these results are doubtful; see the notes after them.", "structure": {"cell": {"a": 3.467, "b": 13.276, "c": 12.176}, "sites": [["Ta", "2a", 0, 0, 0], ["Ta", "2b", 0, 0.5, 0.2583], ["Sb", "4d", 0, 0.2009, 0.5314], ["S", "2a", 0, 0, 0.6011], ["S", "4d", 0, 0.1147, 0.8477], ["S", "4d", 0, 0.3072, 0.1767], ["S", "4d", 0, 0.3909, 0.5844]], "relaxed_in": "r²SCAN+rVV10", "starting_structure": "a calculated one from the Alexandria database"}, "values": {"host_band_gap_eV": 0.65, "stable_charges": [0], "further_charges_may_be_stable": true, "transition_levels": []}, "ground_state": {"method": "r²SCAN+rVV10", "program": "our DFT code", "energy_above_hull_meV_per_atom": 108, "magnetic_order": "none"}, "notes_on_the_results": {"notes": ["VASP then ran HSE06 on three of the defect's structures and on the perfect cell, with the atoms held. Those are the states that were stable in r²SCAN or might become so, and the hybrid hasn't tested any other charge. The valence-band top is the perfect cell's highest level, moved by r²SCAN's step from its k-point to the true top, and the gap of 0.7 eV is HSE06's by our DFT code. These values leave out spin–orbit coupling, which narrows the ground state's gap by 0.02 eV.", "A carrier is widely spread in the hybrid. In so small a cell its exchange with itself and the size correction then make its level too deep, so that isn't settled.", "A charge of +1 isn't counted, since its last carriers are probably the band's own, which only so small a cell holds near the defect.", "As the Fermi level rises through the gap, the defect's charge seems to go from +1 to 0. (+1/0) isn't settled, and came out 0.03 eV above the valence-band top and 0.62 eV below the conduction-band bottom. No negative state was found to be stable in the gap.", "Counting from the valence-band top, the study from r²SCAN+rVV10's energies, in the same gap, has no level in the gap.", "At a charge of 0, it has 2 Sb at 2.60 Å, 1 Ta at 2.81 Å and 2 S at 2.90 Å, where S had 2 Sb at 2.48 Å, 1 Ta at 2.75 Å and 2 S at 2.90 Å. At a charge of +1, with one unpaired electron and 64% of the atoms' spin on five Ta, it has 2 Sb at 2.60 Å, 1 Ta at 2.80 Å and 2 S at 2.91 Å, where S had 2 Sb at 2.48 Å, 1 Ta at 2.75 Å and 2 S at 2.90 Å.", "At a charge of +1 a carrier has a wide orbital, which in so small a cell gains up to 0.09 eV too much by exchange with itself, so it may be bound that much less.", "The remaining notes are on the crystal's structure and ground state.", "In r²SCAN+rVV10, a gap as narrow as this crystal's is often half the real one, or less."], "on_the_method": {"known_error": "This sort of defect wasn't checked systematically, but donors' levels deeper than 0.1 eV were 0.3 eV from measured ones on average, and anion vacancies' 0.5 eV."}}, "run_times": {"this_property": ["Our DFT code, r²SCAN single point, 2 runs (11 atoms): 8 s (48 k-points) and 16 s (135 k-points) on 4 vCPUs (AMD EPYC).", "Our DFT code, r²SCAN single point with band energies (11 atoms, 81 k-points, bands at 102 k-points): 15 s on 16 vCPUs (AMD EPYC).", "Our DFT code, r²SCAN single point with band energies, 2 runs (11 atoms, 81 k-points): 17 s (bands at 4 k-points) and 24 s (bands at 41 k-points) on 4 vCPUs.", "Our DFT code, HSE06 single point with band energies (11 atoms, 81 k-points, bands at 7 k-points): 3.1 min on 16 vCPUs (Intel Xeon).", "Our DFT code, HSE06 single point (11 atoms, 81 k-points): 1.7 min on 16 vCPUs (Intel Xeon).", "Our DFT code, r²SCAN DFPT Γ-point phonons, permittivity and Born charges with their ground state (11 atoms, 135 k-points, further k-points of its own for the field's response): 3.1 min on 16 vCPUs (Intel Xeon).", "Our DFT code, r²SCAN DFPT Γ-point phonons with their ground state (11 atoms, 640 k-points): 7.6 min on 16 vCPUs (Intel Xeon).", "pydefect, finite-size charge corrections, 16 runs: 2 to 3 s each on 4 vCPUs (AMD EPYC), summing to 40 s.", "Its runs, timed or not, include those on the perfect crystal, and the semilocal search for the defect's structures."]}}